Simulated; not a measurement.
{"material": "amorphous SiO₂/largely crystalline HfO₂ with an oxide layer of 75% Ag and 25% Be", "family": "dipole layers between amorphous silica and largely crystalline hafnia", "design": {"dopant": "Be", "codopant": "Ag", "share": 75}, "added_cations_1e14_per_cm2": {"Ag": 5.44, "Be": 1.81}, "method": "Learned potentials made this structure. NEP89 quenched the two films, and PET-MAD relaxed them, and then, with every mass set to 25 u, melted the middle of the stack at 5000 K, held it at 3200 K for 4.5 ps, cooled it to 1400 K in 9 ps and then to 100 K, and relaxed it. r²SCAN at 500 eV (PAW, Γ point, dipole correction) then relaxed it for up to 12 steps, towards 0.12 eV/Å. Atoms tagged 0 stayed where the potentials put them, and those tagged 2 moved as one body. The undoped stacks' and crystalline oxides' values were calculated beforehand in the DFT code, with the same PAW files. A threshold shift is the vacuum step of a blank, which is the same stack with a layer of HfO₂, less this stack's.", "check_against_measurements": "This method missed its check: for six elements, differences between mean shifts were 0.32 V off, where 0.25 was allowed and predicting no change gives 0.44. That supports a large change's direction, and not its size. The other quantities are unchecked. No measured shift was compared for Ag. No measured shift was compared for Be.", "limits": "There is no silicon channel, gate metal or fixed charge, and the layer was put at the interface by hand. The potentials have no explicit long-range electrostatics. PET-MAD's energies favour large dipoles more than r²SCAN's do, so it probably exaggerates differences between layers. The slab's free faces can set its gap. The melt's height is fixed by an assumed volume for each oxide, which the added thickness mostly repeats.", "note": "This is one small glass. Its step scatters from glass to glass by 0.6 to 1.2 V, depending on the layer, so only the mean of many is a prediction. A state's shares are as the DFT code divides it among the atoms, and another division would give other shares.", "zero_of_the_shifts": "The blank only adds HfO₂ to HfO₂, which should shift nothing, yet its vacuum step lies 0.26 ± 0.05 V from that of the stack with no layer, for an unknown cause. So the zero of these shifts is unsure by about that much, and those from the blank were mostly more negative than the measured ones.", "threshold_shift_of_all_cells_V": {"mean": -0.872, "standard_error": 0.078, "cells": 122, "mean_from_the_stack_with_no_layer": -0.612}, "r2SCAN": {"vacuum_step_hafnia_less_silica_eV": -1.638, "slab_gap_eV": 2.578, "highest_filled_state_shares": {"O": 0.3, "Si": 0.0, "Hf": 0.03, "Ag": 0.67, "Be": 0.0}, "lowest_empty_state_shares": {"O": 0.39, "Si": 0.03, "Hf": 0.04, "Ag": 0.53, "Be": 0.01}, "threshold_shift_V": -0.039, "largest_force_left_eV_per_angstrom": 0.09, "dopants": {"Ag": {"effective_coordination_number": 2.93, "oxygen_bond_angstrom": 2.293, "share_of_its_oxygens_on_Si": 0.43, "share_of_its_oxygens_on_Hf": 0.64}, "Be": {"effective_coordination_number": 2.95, "oxygen_bond_angstrom": 1.517, "share_of_its_oxygens_on_Si": 1.0, "share_of_its_oxygens_on_Hf": 0.17}}, "Si_O_Si_bridges": 42, "oxygens_on_one_Si": 12, "O_O_bonds": 0}, "structure_from_the_learned_potentials": {"cell_angstrom": [10.5, 10.5, 28.0], "elements": "O O O O Si O O Si Si Si O O Si O O O O Si Si O O O O O Si Si O Si O O O O O Si Si Si O Si Si Si Si O O O O O O Si O O O O O O O O O O Si Si Si O O Si O O Si O O O Si O O O Hf O O Hf O O O Hf O O Hf O Hf Hf O O O O Hf Hf Hf O O O Hf Hf O O O O O O O Hf Hf Hf Hf O O Hf Hf O O O O Hf O O Hf Hf O Hf O Hf O O O Hf O O O O O O Hf O O O O O O O O Ag Ag Ag Ag Ag Be Ag Be O O", "tags": "0100101111100111011011101001101010000000011100100110101000010000011011102121121212222122211211122112222222111111122211111211211212121212222212111111111111111", "positions_angstrom": [[6.782, 2.084, 7.344], [9.714, 8.124, 10.598], [2.41, 1.189, 8.141], [6.141, 0.869, 5.104], [10.154, 7.995, 12.172], [6.708, 7.78, 6.373], [5.312, 7.559, 12.026], [10.371, 2.068, 10.808], [10.236, 5.043, 9.642], [6.48, 8.636, 11.789], [0.848, 5.802, 10.465], [4.824, 8.987, 5.225], [7.979, 6.825, 6.791], [3.663, 3.642, 13.068], [4.84, 6.182, 9.635], [10.188, 3.484, 10.038], [10.348, 5.186, 8.026], [2.353, 0.51, 9.615], [8.54, 7.388, 9.739], [9.706, 1.882, 7.747], [1.324, 1.368, 10.517], [7.338, 8.736, 13.18], [8.751, 5.774, 10.016], [5.014, 4.557, 7.541], [5.211, 0.876, 10.905], [10.426, 5.354, 6.411], [1.465, 5.712, 5.959], [0.303, 2.821, 15.624], [2.05, 9.441, 9.237], [2.702, 5.34, 8.237], [7.711, 4.275, 17.149], [10.083, 3.88, 5.854], [9.748, 1.801, 14.95], [9.359, 0.531, 8.581], [7.016, 2.098, 5.731], [4.957, 0.007, 5.832], [5.346, 5.989, 5.283], [6.513, 0.741, 8.201], [1.21, 9.049, 7.865], [5.143, 7.518, 5.892], [9.977, 2.309, 6.2], [7.222, 8.044, 10.457], [8.717, 9.64, 15.365], [1.262, 7.767, 12.211], [9.336, 6.486, 5.915], [7.905, 10.429, 8.22], [3.717, 0.521, 10.462], [2.366, 6.455, 7.11], [0.948, 1.643, 5.865], [5.849, 10.089, 11.608], [6.093, 1.241, 9.633], [7.331, 5.355, 6.98], [9.466, 6.751, 13.031], [8.602, 1.874, 5.391], [3.997, 3.785, 10.106], [1.222, 7.476, 7.655], [6.362, 3.542, 5.331], [3.753, 7.246, 6.756], [2.174, 0.802, 6.545], [4.693, 6.281, 11.268], [5.979, 4.816, 6.261], [10.334, 9.829, 8.14], [5.356, 10.391, 7.43], [4.13, 4.898, 8.858], [1.809, 9.721, 6.517], [3.194, 6.111, 11.7], [4.532, 3.628, 11.699], [3.577, 0.885, 5.725], [9.353, 0.971, 10.128], [5.558, 4.943, 11.835], [8.444, 9.83, 13.757], [8.545, 7.534, 8.11], [7.652, 5.569, 21.069], [2.337, 7.284, 19.05], [2.4, 6.688, 21.366], [3.435, 9.906, 18.105], [5.408, 4.384, 15.654], [9.402, 1.436, 21.367], [0.793, 9.887, 17.429], [7.65, 8.095, 20.877], [6.092, 9.217, 18.244], [4.15, 4.104, 22.466], [4.142, 2.847, 20.883], [5.9, 8.06, 22.829], [2.4, 1.439, 21.367], [9.428, 6.88, 19.191], [5.902, 6.686, 21.361], [4.149, 9.353, 22.464], [2.403, 5.254, 22.896], [8.025, 0.83, 13.408], [0.459, 1.898, 17.045], [0.647, 8.094, 20.88], [7.653, 2.819, 18.694], [2.465, 0.538, 16.812], [4.281, 2.769, 18.721], [5.903, 5.252, 22.889], [0.648, 2.845, 20.885], [3.771, 4.556, 17.882], [3.574, 3.719, 15.049], [5.901, 1.437, 21.366], [9.401, 2.809, 22.837], [2.398, 8.061, 22.835], [5.9, 0.001, 22.892], [2.401, 0.003, 22.893], [4.15, 0.322, 21.074], [7.65, 2.844, 20.882], [9.309, 4.083, 19.026], [9.464, 5.382, 17.516], [5.863, 5.378, 17.385], [0.526, 2.882, 18.882], [4.342, 8.283, 18.692], [2.577, 5.381, 15.411], [5.296, 2.201, 11.822], [0.65, 9.35, 22.464], [7.651, 9.349, 22.462], [9.401, 10.499, 22.894], [5.928, 6.798, 19.236], [2.828, 10.218, 15.205], [10.17, 4.287, 15.87], [9.407, 0.276, 16.9], [7.834, 1.467, 17.144], [7.651, 0.32, 21.075], [2.43, 5.95, 17.34], [7.57, 8.032, 18.722], [9.4, 8.058, 22.832], [0.45, 8.261, 18.609], [2.385, 1.953, 19.164], [7.652, 4.103, 22.462], [5.897, 1.613, 19.251], [9.4, 5.252, 22.891], [4.297, 6.97, 17.177], [0.651, 4.101, 22.468], [3.925, 2.105, 16.756], [5.9, 2.812, 22.834], [9.061, 9.319, 18.284], [0.651, 0.318, 21.074], [0.653, 5.567, 21.075], [2.399, 2.811, 22.839], [9.403, 6.686, 21.362], [4.142, 8.097, 20.88], [9.434, 1.572, 19.233], [4.15, 5.571, 21.074], [5.952, 4.04, 18.866], [9.815, 9.392, 12.956], [7.678, 6.758, 17.109], [0.49, 6.965, 17.092], [1.811, 2.709, 15.115], [2.206, 8.976, 13.712], [5.694, 0.525, 16.912], [7.755, 5.474, 12.322], [7.015, 2.7, 15.264], [0.785, 6.023, 14.258], [1.795, 6.533, 11.36], [8.41, 7.036, 15.019], [9.298, 1.702, 13.462], [1.062, 4.636, 18.103], [10.076, 2.3, 12.347]]}, "structure_after_r2SCAN": {"cell_angstrom": [10.5, 10.5, 28.0], "elements": "O O O O Si O O Si Si Si O O Si O O O O Si Si O O O O O Si Si O Si O O O O O Si Si Si O Si Si Si Si O O O O O O Si O O O O O O O O O O Si Si Si O O Si O O Si O O O Si O O O Hf O O Hf O O O Hf O O Hf O Hf Hf O O O O Hf Hf Hf O O O Hf Hf O O O O O O O Hf Hf Hf Hf O O Hf Hf O O O O Hf O O Hf Hf O Hf O Hf O O O Hf O O O O O O Hf O O O O O O O O Ag Ag Ag Ag Ag Be Ag Be O O", "tags": "0100101111100111011011101001101010000000011100100110101000010000011011102121121212222122211211122112222222111111122211111211211212121212222212111111111111111", "positions_angstrom": [[6.782, 2.084, 7.344], [9.652, 8.151, 10.501], [2.41, 1.189, 8.141], [6.141, 0.869, 5.104], [10.156, 7.966, 12.044], [6.708, 7.78, 6.373], [5.193, 7.494, 12.01], [10.339, 2.06, 10.78], [10.185, 5.019, 9.622], [6.38, 8.522, 11.706], [0.789, 5.765, 10.453], [4.824, 8.987, 5.225], [7.979, 6.825, 6.791], [3.513, 3.423, 12.812], [4.808, 6.164, 9.652], [10.126, 3.462, 10.011], [10.348, 5.186, 8.026], [2.342, 0.516, 9.614], [8.49, 7.35, 9.714], [9.706, 1.882, 7.747], [1.297, 1.374, 10.502], [7.275, 8.546, 13.055], [8.7, 5.736, 9.983], [5.014, 4.557, 7.541], [5.215, 0.826, 10.895], [10.426, 5.354, 6.411], [1.465, 5.712, 5.959], [0.396, 2.339, 15.175], [2.056, 9.445, 9.235], [2.702, 5.34, 8.237], [7.718, 3.991, 16.63], [10.083, 3.88, 5.854], [9.879, 1.191, 14.657], [9.359, 0.531, 8.581], [7.016, 2.098, 5.731], [4.957, 0.007, 5.832], [5.346, 5.989, 5.283], [6.513, 0.741, 8.201], [1.21, 9.049, 7.865], [5.143, 7.518, 5.892], [9.977, 2.309, 6.2], [7.123, 7.925, 10.39], [8.504, 9.356, 15.243], [1.262, 7.805, 12.036], [9.336, 6.486, 5.915], [7.905, 10.429, 8.22], [3.695, 0.565, 10.476], [2.366, 6.455, 7.11], [0.948, 1.643, 5.865], [5.788, 9.991, 11.548], [6.096, 1.213, 9.634], [7.331, 5.355, 6.98], [9.494, 6.633, 12.751], [8.602, 1.874, 5.391], [4.034, 3.701, 10.006], [1.222, 7.476, 7.655], [6.362, 3.542, 5.331], [3.753, 7.246, 6.756], [2.174, 0.802, 6.545], [4.611, 6.195, 11.279], [5.979, 4.816, 6.261], [10.334, 9.829, 8.14], [5.356, 10.391, 7.43], [4.13, 4.898, 8.858], [1.809, 9.721, 6.517], [3.108, 6.006, 11.67], [4.528, 3.516, 11.59], [3.577, 0.885, 5.725], [9.33, 0.947, 10.129], [5.487, 4.864, 11.813], [8.336, 9.639, 13.664], [8.545, 7.534, 8.11], [7.662, 5.202, 20.514], [2.35, 6.904, 18.528], [2.41, 6.321, 20.811], [3.34, 9.557, 17.842], [5.474, 4.049, 15.097], [9.412, 1.069, 20.812], [0.808, 9.478, 16.831], [7.66, 7.728, 20.322], [6.079, 8.88, 17.705], [4.16, 3.737, 21.911], [4.152, 2.48, 20.328], [5.911, 7.693, 22.274], [2.41, 1.072, 20.812], [9.431, 6.496, 18.633], [5.912, 6.319, 20.806], [4.16, 8.986, 21.909], [2.413, 4.887, 22.341], [7.895, 0.644, 13.258], [0.602, 1.521, 16.64], [0.657, 7.727, 20.325], [7.613, 2.513, 18.132], [2.544, 0.121, 16.417], [4.3, 2.421, 18.185], [5.914, 4.885, 22.334], [0.658, 2.478, 20.33], [3.744, 4.138, 17.134], [3.558, 3.379, 14.793], [5.912, 1.07, 20.811], [9.411, 2.442, 22.282], [2.408, 7.694, 22.28], [5.91, -0.366, 22.337], [2.412, -0.364, 22.338], [4.16, -0.045, 20.519], [7.66, 2.477, 20.327], [9.321, 3.715, 18.482], [9.486, 5.022, 16.984], [5.888, 5.066, 16.805], [0.563, 2.592, 18.355], [4.359, 7.931, 18.177], [2.476, 5.027, 14.909], [5.399, 2.152, 11.801], [0.66, 8.983, 21.909], [7.661, 8.982, 21.908], [9.412, 10.132, 22.339], [5.948, 6.458, 18.697], [3.405, 9.765, 14.991], [10.211, 3.78, 15.416], [9.425, 0.055, 16.652], [7.769, 1.195, 16.625], [7.661, -0.047, 20.52], [2.426, 5.642, 16.796], [7.579, 7.721, 18.177], [9.41, 7.691, 22.277], [0.462, 7.901, 18.073], [2.407, 1.615, 18.645], [7.662, 3.736, 21.907], [5.898, 1.281, 18.697], [9.41, 4.885, 22.336], [4.298, 6.633, 16.639], [0.661, 3.734, 21.914], [3.989, 1.689, 16.299], [5.91, 2.445, 22.279], [9.132, 8.996, 17.968], [0.661, -0.049, 20.519], [0.663, 5.2, 20.52], [2.41, 2.444, 22.284], [9.413, 6.319, 20.807], [4.152, 7.73, 20.325], [9.451, 1.197, 18.638], [4.16, 5.204, 20.52], [5.911, 3.731, 18.291], [9.745, 9.3, 12.889], [7.649, 6.455, 16.581], [0.49, 6.617, 16.544], [1.89, 2.201, 14.654], [2.453, 8.712, 13.524], [5.743, -0.05, 16.016], [7.712, 5.262, 12.187], [6.807, 2.27, 14.586], [0.694, 5.511, 13.724], [1.759, 6.517, 11.285], [8.428, 6.742, 14.617], [9.241, 1.409, 13.269], [1.092, 4.34, 17.624], [9.968, 2.285, 12.31]]}, "run_times": ["melt and quench of 2 cells with the learned potential PET-MAD, 64 runs (157 atoms): 2,013 to 5,368 s each on 4 vCPUs (AMD EPYC, Intel Xeon).", "r²SCAN relaxation, 124 runs (157 atoms): 107 to 749 s each on 16 vCPUs (AMD EPYC, Intel Xeon).", "HSE06 single point, 4 runs (157 atoms): 592 to 692 s each on 16 vCPUs (AMD EPYC)."]}